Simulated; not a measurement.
{"formula": "Nd2As4O9", "space_group": "P-1", "property": "relaxed structure and formation energy", "method": {"name": "r²SCAN", "program": "our DFT code", "known_error": "On compounds of trivalent lanthanides with 4f in the core in our tests, it missed measured volumes by 1.5% and five formation enthalpies by 0.1 eV per atom on average. Its competing phases and elements may have used one too. Put on one zero, their energies agreed within 0.13 meV per atom in nine of ten, but about one magnetic run in fifty ended in another state."}, "notes": ["The hull is built from a list of measured and predicted phases of these elements, in the same method. Most of those were relaxed by a learned potential and then loosely by DFT, which in a few left the potential's cell as it was.", "A label such as Nd1 counts that element's sites, in the structure's order.", "The formation energy is relative to double hcp Nd, black As (not its usual form) and O₂ molecules.", "Our list of phases has no other structure of this formula, so none was compared.", "Nd is calculated as trivalent, with its 4f electrons held in the core, so their moment and levels are left out. Its PAW file is pslibrary's, regenerated with an added f projector that was set by agreement with VASP.", "Holding 4f in the core leaves false steps in formation energy from one lanthanide to the next. In our tests against measurement, and relative to La₂O₃, the sesquioxides in plain r²SCAN are bound too weakly by 0.4 eV for each Pr, 0.25 for Nd and 0.1 for Sm, and too strongly by up to 0.1 for Tb to Er and 0.2 for Tm. Gd's and Lu's, with 4f in the valence, are 0.15 and 0.2 too weak on that scale. The steps are smaller in alloys. The energy above the hull mostly cancels these steps. A frozen 4f shell overstates the lanthanides' contraction. In our r²SCAN tests against measured cells, insulators' volumes were typically 2% too large with Pr or Nd and 1 to 2% too small with Dy to Tm, against 0.5% too large with Y, La or Lu.", "The gap in r²SCAN is usually too narrow, but the 4f levels that are left out, above all Pr's and Tb's, can really lie inside a wide gap, and make the real one narrower still."], "values": {"formation_energy_eV_per_atom": -2.198, "energy_above_hull_meV_per_atom": 1, "band_gap_eV": 3.75, "gap_is_direct": false, "least_direct_gap_eV": 3.82, "density_g_per_cm3": 5.1, "volume_Å3_per_atom": 15.89, "magnetic_order_without_4f_moments": "none", "dimensions_of_bonding": 3, "is_polar": false, "nearest_neighbours_Å": {"As–O": 1.72, "Nd–O": 2.38}, "neighbours": {"Nd1": "8 O at 2.38 to 2.68 Å", "Nd2": "9 O at 2.39 to 2.83 Å", "As1, As2, As3 and As4": "3 O at 1.72 to 1.90 Å [AsO₃ trigonal pyramid]", "O1, O3, O6 and O8": "1 As at 1.72 to 1.73 Å and 2 Nd at 2.38 to 2.59 Å", "O2": "2 As at 1.80 Å (136° apart)", "O4": "2 As at 1.88 and 1.90 Å (117° apart) and 2 Nd at 2.60 and 2.83 Å", "O5": "2 As at 1.85 Å (135° apart) and 1 Nd at 2.48 Å", "O7 and O9": "1 As at 1.78 Å and 3 Nd at 2.39 to 2.68 Å"}, "shortest_distances_of_other_pairs_Å": {"Nd–Nd": 3.69}, "lowest_mixture_of_other_formulas": [{"formula": "NdAsO4", "space_group": "I4_1/a", "share_of_atoms": 0.8, "formation_energy_eV_per_atom": -2.573, "structure_is_from": "the Materials Project"}, {"formula": "As2O3", "space_group": "P2_1/c", "share_of_atoms": 0.111, "formation_energy_eV_per_atom": -1.265, "structure_is_from": "the Materials Project"}, {"formula": "As", "share_of_atoms": 0.089}], "energy_above_that_mixture_meV_per_atom": 1}, "structure": {"cell": {"a": 6.911, "b": 7.686, "c": 9.709, "alpha": 96.06, "beta": 104.14, "gamma": 104.46}, "sites": [["Nd", "2i", 0.2198, 0.0321, 0.4054], ["Nd", "2i", 0.2485, 0.5574, 0.3809], ["As", "2i", 0.1774, 0.2767, 0.0644], ["As", "2i", 0.2515, 0.4208, 0.7123], ["As", "2i", 0.3077, 0.8482, 0.7049], ["As", "2i", 0.3179, 0.7394, 0.0827], ["O", "2i", 0.0034, 0.2761, 0.6709], ["O", "2i", 0.1013, 0.8157, 0.9932], ["O", "2i", 0.1281, 0.9554, 0.6274], ["O", "2i", 0.1388, 0.6032, 0.6423], ["O", "2i", 0.1794, 0.516, 0.1152], ["O", "2i", 0.2219, 0.2512, 0.2438], ["O", "2i", 0.3436, 0.3691, 0.5616], ["O", "2i", 0.3621, 0.8358, 0.2602], ["O", "2i", 0.409, 0.8336, 0.5532]], "relaxed_in": "r²SCAN", "before_relaxation": {"source": "a calculated one from the Materials Project", "space_group": "P-1", "cell": {"a": 6.902, "b": 7.671, "c": 9.615, "alpha": 96.44, "beta": 103.77, "gamma": 104.51}, "sites": [["Nd", "2i", 0.221, 0.032, 0.405], ["Nd", "2i", 0.2497, 0.5565, 0.3795], ["As", "2i", 0.1762, 0.2728, 0.059], ["As", "2i", 0.2508, 0.422, 0.7152], ["As", "2i", 0.3075, 0.8506, 0.7078], ["As", "2i", 0.321, 0.7388, 0.0789], ["O", "2i", 0.0011, 0.2767, 0.6741], ["O", "2i", 0.1036, 0.8165, 0.9922], ["O", "2i", 0.1268, 0.9566, 0.6287], ["O", "2i", 0.1378, 0.6042, 0.6454], ["O", "2i", 0.1833, 0.5145, 0.1116], ["O", "2i", 0.2262, 0.25, 0.2413], ["O", "2i", 0.3423, 0.3693, 0.5617], ["O", "2i", 0.3675, 0.835, 0.2597], ["O", "2i", 0.4082, 0.8331, 0.5535]]}}, "notes_on_the_results": {"notes": ["DFT reaches this structure both by itself and after a learned potential has taken the relaxation's first steps. No distortion of lower symmetry was looked for, except any that an order of spins or orbitals brings, so the crystal may be unstable against one.", "Through its 8 O, Nd1 shares a face with 1 Nd, edges with 4 Nd and 1 As, and corners with 6 As. Through its 9 O, Nd2 shares a face with 1 Nd, edges with 4 Nd and 5 As, and corners with 2 As. Through their 3 O, As1 and As4 each share an edge with 1 Nd, and corners with 1 Nd and 2 As (As–O–As 135 to 136°). Through their 3 O, As2 and As3 each share edges with 2 Nd, and corners with 3 Nd and 1 As (As–O–As 117°).", "The relaxed crystal is itself among the listed phases, one from the Materials Project, and the Materials Project or the COD lists a sample in its space group.", "No moments survive from a start with parallel spins.", "The band gap is indirect, from a point near k = (0.28, 0.04, 0.14) to Γ. The least direct gap lies at a point near k = (0.05, −0.03, 0.07). Here k is in the reciprocal axes of the conventional cell."]}, "run_times": {"relaxation_and_ground_state": ["The learned potential PET-OMat, first guess at the structure, which DFT may not use (30 atoms): 12 s on 4 vCPUs (Intel Xeon).", "Our DFT code, r²SCAN single point, 3 runs (30 atoms): from 16 s (24 k-points, spin-polarised) to 22 s (96 k-points) on 16 vCPUs (AMD EPYC), summing to 55 s.", "Our DFT code, r²SCAN relaxation, 2 runs (30 atoms): 17 s (18 k-points, 6 steps) and 25 s (24 k-points, 9 steps) on 16 vCPUs (AMD EPYC).", "Our DFT code, r²SCAN single point with band energies, 3 runs (30 atoms, 24 k-points): from 10 s (bands at 15 k-points) to 22 s (bands at 93 k-points) on 16 vCPUs (AMD EPYC), summing to 51 s.", "Together these used 40 vCPU-minutes."]}}